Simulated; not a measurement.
{"formula": "ScCoZn", "space_group": "Pnma", "property": "plasma frequency and Fermi velocity", "method": {"name": "r²SCAN", "program": "The DFT code and BoltzTraP2 26.3.1", "known_error": "In our tests on 28 metals, its plasma frequencies missed the measured ones by 13% in the median and were mostly too high, most of all in the magnets Fe and FeSn, at 1.7 and 2.6 times the measured."}, "notes": ["BoltzTraP2 interpolated the bands from 480 irreducible k-points. The sums over the Fermi surface are at 300 K, without spin–orbit coupling. The plasma frequency is Drude's, unscreened. All electrons are taken to have one mean free path λ, which isn't calculated. Correlations that make electrons heavier are left out.", "These are the figures of the magnetic order that is given, and can change much with that order.", "The remaining notes are on the crystal's structure and ground state.", "r²SCAN puts the magnetic metals Cr, Fe and Co too low in energy beside many of their compounds, so one that has been made can seem unstable, most of all where that element is among its competing phases.", "r²SCAN can give a metal moments that are too large, or that the real one lacks, and can choose the wrong order."], "values": {"plasma_frequency_eV": 2.87, "rms_fermi_velocity_1e5_m_per_s": 3.02, "resistivity_times_mean_free_path_1e-16_ohm_m2": 18.8, "lowest_plasma_frequency_eV": 1.89, "highest_plasma_frequency_eV": 3.5, "resistivity_times_mean_free_path_along_best_axis_1e-16_ohm_m2": 12.5, "resistivity_times_mean_free_path_along_worst_axis_1e-16_ohm_m2": 43.3}, "structure": {"cell": {"a": 6.532, "b": 3.59, "c": 7.905}, "sites": [["Sc", "4c", 0.0428, 0.25, 0.1757], ["Co", "4c", 0.2519, 0.25, 0.8676], ["Zn", "4c", 0.1343, 0.25, 0.5609]], "relaxed_in": "r²SCAN", "starting_structure": "a calculated one from the Alexandria database"}, "ground_state": {"method": "r²SCAN", "program": "dft", "energy_above_hull_meV_per_atom": 121, "magnetic_order": "antiferromagnetic"}, "notes_on_the_results": {"notes": ["The plasma frequency is 3.50 eV along b, 2.99 along a and 1.89 along c, with a root mean square of 2.87. On their own k-mesh, these sums have 0.53 states per eV and atom at the Fermi level.", "The resistivity times λ is 12.5 × 10⁻¹⁶ Ω m² along b, 17.8 along a and 43.3 along c, with a harmonic mean of 18.8."]}, "run_times": {"this_property": ["r²SCAN single point with band energies, 5 runs (12 atoms, 480 k-points, spin-polarised): from 43 s (bands at 196 k-points) to 64 s (bands at 480 k-points) on 16 vCPUs, summing to 4.4 min.", "BoltzTraP2, band interpolation and Boltzmann transport, 3 runs (12 atoms, 14 bands): from 5 s (196 irreducible k-points) to 7 s (480 irreducible k-points) on 4 vCPUs (AMD EPYC), summing to 18 s.", "Together these used 71 vCPU-minutes."]}}